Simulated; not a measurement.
{"material": "amorphous Ti₀.₈Si₀.₂O₂ on GaN", "family": "amorphous insulators on GaN and silicon carbide", "design": {"channel": "GaN", "host": "Ti", "guest": "Si", "share": 0.2, "nitrogen": 0}, "what": "one periodic stack of amorphous Ti₀.₈Si₀.₂O₂ and GaN(0001), with two interfaces", "formula": "Ga120Ti28H18N120O79Si7", "method": "Quenched from the melt with the learned potential PET-MAD, and partly relaxed in r²SCAN with the channel's inner planes held. The barriers use this stack's line-up, HSE06 edges for the channel, and dielectric-dependent PBE0 edges for the vibrating glass. The channel is two mirrored halves, whose backs are capped with hydrogen and face each other across a gap.", "check_against_measurements": {"summary": "Barriers for holes were compared with 18 photoemission values from three groups, mostly of simple oxides on GaN. A change of insulator within one group's values was 0.63 eV off, against 1.03 eV for predicting no change, but among the metal oxides alone it was hardly better than predicting no change. Barriers for electrons failed the same check (1.6 eV off, no better than no change), and oxynitrides, the interface's own dipole and the other properties are unchecked.", "properties": {"barrier for holes": {"bar": "missed, with an error in a change of 0.63 eV, where 0.5 was allowed and predicting no change gives 1.03", "least_change_taken_as_resolved": "0.65 eV"}}, "failed": {"barrier for electrons": "an error in a change of 1.63 eV, against a bar of 0.50 and 1.60 for predicting no change"}}, "caveats": ["The hybrid's gaps of these glasses can miss those of real films by about 2 eV either way. Silica's is 9.9 eV against a measured 8.9 (Afanas'ev and Stesmans, 2000), and MgO's barriers on GaN are 2.3 eV for holes and 0.1 for electrons, against a measured 1.2 and 2.8 (Supardan and colleagues, 2019)."], "caution": "Some of these results are doubtful; see the notes after them.", "against_photoemission": "This very pair wasn't compared. In the check's TiO₂ on GaN, the insulator's conduction edge over the channel's valence edge is 0.53 eV above one group's measured value, and the barrier for holes is 0.34 eV above one group's measured value. This design may miss by another amount.", "quench_ps": 13.8, "barriers_ev": {"electrons": 1.152, "holes": 0.947}, "r2scan_gap_at_one_k_point_ev": 2.319, "largest_force_left_ev_angstrom": 0.079, "structure_from_learned_potential": {"lattice_angstrom": [[9.567, 5.524, 0.0], [-9.567, 5.524, 0.0], [0.0, 0.0, 46.112]], "sites_fractional": [["Ga", 0.001, 0.5007, 0.6062], ["Ga", 0.1661, 0.8305, 0.6092], ["Ga", 0.9977, 0.0026, 0.6097], ["Ga", 0.1642, 0.3336, 0.6076], ["Ga", 0.3321, 0.6652, 0.6037], ["Ga", 0.3276, 0.1674, 0.6123], ["Ga", 0.4976, 0.5, 0.6055], ["Ga", 0.662, 0.8259, 0.6064], ["Ga", 0.501, 0.997, 0.6089], ["Ga", 0.6728, 0.3347, 0.6097], ["Ga", 0.8276, 0.663, 0.6091], ["Ga", 0.8324, 0.1689, 0.6069], ["N", 0.1655, 0.6681, 0.5927], ["N", 0.3329, 0.0024, 0.5973], ["N", 0.1649, 0.1656, 0.5948], ["N", 0.3304, 0.4971, 0.5926], ["N", 0.4998, 0.8332, 0.5926], ["N", 0.4996, 0.3291, 0.5968], ["N", 0.6657, 0.6629, 0.5925], ["N", 0.8295, 0.9976, 0.5953], ["N", 0.664, 0.1652, 0.5946], ["N", 0.8343, 0.5024, 0.5941], ["N", 0.9977, 0.8334, 0.5969], ["N", 0.0, 0.3336, 0.5931], ["Ga", 0.166, 0.6671, 0.5512], ["Ga", 0.3335, 0.0009, 0.5534], ["Ga", 0.1669, 0.1663, 0.5526], ["Ga", 0.3327, 0.4991, 0.551], ["Ga", 0.5006, 0.8341, 0.5511], ["Ga", 0.4998, 0.3314, 0.5531], ["Ga", 0.667, 0.6662, 0.5511], ["Ga", 0.8333, 0.9998, 0.5524], ["Ga", 0.6661, 0.1665, 0.5523], ["Ga", 0.8331, 0.5004, 0.5521], ["Ga", 0.9995, 0.8332, 0.5532], ["Ga", 0.0005, 0.3336, 0.5514], ["N", 0.0, 0.5, 0.5383], ["N", 0.1667, 0.8333, 0.5383], ["N", 0.0, 0.0, 0.5383], ["N", 0.1667, 0.3333, 0.5383], ["N", 0.3333, 0.6667, 0.5383], ["N", 0.3333, 0.1667, 0.5383], ["N", 0.5, 0.5, 0.5383], ["N", 0.6667, 0.8333, 0.5383], ["N", 0.5, 0.0, 0.5383], ["N", 0.6667, 0.3333, 0.5383], ["N", 0.8333, 0.6667, 0.5383], ["N", 0.8333, 0.1667, 0.5383], ["Ga", 0.0, 0.5, 0.4958], ["Ga", 0.1667, 0.8333, 0.4958], ["Ga", 0.0, 0.0, 0.4958], ["Ga", 0.1667, 0.3333, 0.4958], ["Ga", 0.3333, 0.6667, 0.4958], ["Ga", 0.3333, 0.1667, 0.4958], ["Ga", 0.5, 0.5, 0.4958], ["Ga", 0.6667, 0.8333, 0.4958], ["Ga", 0.5, 0.0, 0.4958], ["Ga", 0.6667, 0.3333, 0.4958], ["Ga", 0.8333, 0.6667, 0.4958], ["Ga", 0.8333, 0.1667, 0.4958], ["N", 0.1667, 0.6667, 0.4819], ["N", 0.3333, 1.0, 0.4819], ["N", 0.1667, 0.1667, 0.4819], ["N", 0.3333, 0.5, 0.4819], ["N", 0.5, 0.8333, 0.4819], ["N", 0.5, 0.3333, 0.4819], ["N", 0.6667, 0.6667, 0.4819], ["N", 0.8333, 1.0, 0.4819], ["N", 0.6667, 0.1667, 0.4819], ["N", 0.8333, 0.5, 0.4819], ["N", 0.0, 0.8333, 0.4819], ["N", 1.0, 0.3333, 0.4819], ["Ga", 0.1667, 0.6667, 0.4395], ["Ga", 0.3333, 1.0, 0.4395], ["Ga", 0.1667, 0.1667, 0.4395], ["Ga", 0.3333, 0.5, 0.4395], ["Ga", 0.5, 0.8333, 0.4395], ["Ga", 0.5, 0.3333, 0.4395], ["Ga", 0.6667, 0.6667, 0.4395], ["Ga", 0.8333, 1.0, 0.4395], ["Ga", 0.6667, 0.1667, 0.4395], ["Ga", 0.8333, 0.5, 0.4395], ["Ga", 0.0, 0.8333, 0.4395], ["Ga", 1.0, 0.3333, 0.4395], ["N", 0.0, 0.5, 0.4256], ["N", 0.1667, 0.8333, 0.4256], ["N", 0.0, 0.0, 0.4256], ["N", 0.1667, 0.3333, 0.4256], ["N", 0.3333, 0.6667, 0.4256], ["N", 0.3333, 0.1667, 0.4256], ["N", 0.5, 0.5, 0.4256], ["N", 0.6667, 0.8333, 0.4256], ["N", 0.5, 0.0, 0.4256], ["N", 0.6667, 0.3333, 0.4256], ["N", 0.8333, 0.6667, 0.4256], ["N", 0.8333, 0.1667, 0.4256], ["Ga", 0.0, 0.5, 0.3832], ["Ga", 0.1667, 0.8333, 0.3832], ["Ga", 0.0, 0.0, 0.3832], ["Ga", 0.1667, 0.3333, 0.3832], ["Ga", 0.3333, 0.6667, 0.3832], ["Ga", 0.3333, 0.1667, 0.3832], ["Ga", 0.5, 0.5, 0.3832], ["Ga", 0.6667, 0.8333, 0.3832], ["Ga", 0.5, 0.0, 0.3832], ["Ga", 0.6667, 0.3333, 0.3832], ["Ga", 0.8333, 0.6667, 0.3832], ["Ga", 0.8333, 0.1667, 0.3832], ["N", 0.1667, 0.6667, 0.3693], ["N", 0.3333, 1.0, 0.3693], ["N", 0.1667, 0.1667, 0.3693], ["N", 0.3333, 0.5, 0.3693], ["N", 0.5, 0.8333, 0.3693], ["N", 0.5, 0.3333, 0.3693], ["N", 0.6667, 0.6667, 0.3693], ["N", 0.8333, 1.0, 0.3693], ["N", 0.6667, 0.1667, 0.3693], ["N", 0.8333, 0.5, 0.3693], ["N", 0.0, 0.8333, 0.3693], ["N", 1.0, 0.3333, 0.3693], ["H", 0.3333, 1.0, 0.3472], ["H", 0.1667, 0.1667, 0.3472], ["H", 0.3333, 0.5, 0.3472], ["H", 0.5, 0.8333, 0.3472], ["H", 0.6667, 0.6667, 0.3472], ["H", 0.6667, 0.1667, 0.3472], ["H", 0.8333, 0.5, 0.3472], ["H", 0.0, 0.8333, 0.3472], ["H", 1.0, 0.3333, 0.3472], ["Ga", 0.0023, 0.5007, 0.0008], ["Ga", 0.1661, 0.8354, 0.9996], ["Ga", 0.0005, 0.0017, 0.0015], ["Ga", 0.1683, 0.3388, 0.0006], ["Ga", 0.331, 0.675, 0.997], ["Ga", 0.3358, 0.1724, 0.0005], ["Ga", 0.4999, 0.504, 0.9998], ["Ga", 0.6696, 0.839, 0.999], ["Ga", 0.5011, 0.005, 0.9998], ["Ga", 0.6697, 0.337, 0.001], ["Ga", 0.835, 0.6694, 0.0019], ["Ga", 0.8376, 0.1682, 0.001], ["N", 0.1663, 0.6702, 0.0141], ["N", 0.3321, 0.0035, 0.0136], ["N", 0.1687, 0.1711, 0.0138], ["N", 0.3349, 0.5093, 0.013], ["N", 0.5012, 0.8374, 0.0123], ["N", 0.5019, 0.3387, 0.0145], ["N", 0.665, 0.6691, 0.0135], ["N", 0.8335, 1.0, 0.015], ["N", 0.6706, 0.1693, 0.0141], ["N", 0.8361, 0.5026, 0.0141], ["N", 0.0013, 0.8353, 0.0149], ["N", 0.0023, 0.3344, 0.015], ["Ga", 0.1672, 0.6673, 0.056], ["Ga", 0.3329, 0.0002, 0.0561], ["Ga", 0.1671, 0.1674, 0.0563], ["Ga", 0.3338, 0.5021, 0.0557], ["Ga", 0.5, 0.8334, 0.0553], ["Ga", 0.5003, 0.3343, 0.0565], ["Ga", 0.666, 0.6671, 0.0561], ["Ga", 0.833, 0.9995, 0.0566], ["Ga", 0.6673, 0.1667, 0.0563], ["Ga", 0.834, 0.5001, 0.0564], ["Ga", 0.0008, 0.8336, 0.0567], ["Ga", 0.0004, 0.3333, 0.0567], ["N", 0.0, 0.5, 0.0702], ["N", 0.1667, 0.8333, 0.0702], ["N", 0.0, 0.0, 0.0702], ["N", 0.1667, 0.3333, 0.0702], ["N", 0.3333, 0.6667, 0.0702], ["N", 0.3333, 0.1667, 0.0702], ["N", 0.5, 0.5, 0.0702], ["N", 0.6667, 0.8333, 0.0702], ["N", 0.5, 0.0, 0.0702], ["N", 0.6667, 0.3333, 0.0702], ["N", 0.8333, 0.6667, 0.0702], ["N", 0.8333, 0.1667, 0.0702], ["Ga", 0.0, 0.5, 0.1126], ["Ga", 0.1667, 0.8333, 0.1126], ["Ga", 0.0, 0.0, 0.1126], ["Ga", 0.1667, 0.3333, 0.1126], ["Ga", 0.3333, 0.6667, 0.1126], ["Ga", 0.3333, 0.1667, 0.1126], ["Ga", 0.5, 0.5, 0.1126], ["Ga", 0.6667, 0.8333, 0.1126], ["Ga", 0.5, 0.0, 0.1126], ["Ga", 0.6667, 0.3333, 0.1126], ["Ga", 0.8333, 0.6667, 0.1126], ["Ga", 0.8333, 0.1667, 0.1126], ["N", 0.1667, 0.6667, 0.1265], ["N", 0.3333, 1.0, 0.1265], ["N", 0.1667, 0.1667, 0.1265], ["N", 0.3333, 0.5, 0.1265], ["N", 0.5, 0.8333, 0.1265], ["N", 0.5, 0.3333, 0.1265], ["N", 0.6667, 0.6667, 0.1265], ["N", 0.8333, 1.0, 0.1265], ["N", 0.6667, 0.1667, 0.1265], ["N", 0.8333, 0.5, 0.1265], ["N", 0.0, 0.8333, 0.1265], ["N", 1.0, 0.3333, 0.1265], ["Ga", 0.1667, 0.6667, 0.169], ["Ga", 0.3333, 1.0, 0.169], ["Ga", 0.1667, 0.1667, 0.169], ["Ga", 0.3333, 0.5, 0.169], ["Ga", 0.5, 0.8333, 0.169], ["Ga", 0.5, 0.3333, 0.169], ["Ga", 0.6667, 0.6667, 0.169], ["Ga", 0.8333, 1.0, 0.169], ["Ga", 0.6667, 0.1667, 0.169], ["Ga", 0.8333, 0.5, 0.169], ["Ga", 0.0, 0.8333, 0.169], ["Ga", 1.0, 0.3333, 0.169], ["N", 0.0, 0.5, 0.1829], ["N", 0.1667, 0.8333, 0.1829], ["N", 0.0, 0.0, 0.1829], ["N", 0.1667, 0.3333, 0.1829], ["N", 0.3333, 0.6667, 0.1829], ["N", 0.3333, 0.1667, 0.1829], ["N", 0.5, 0.5, 0.1829], ["N", 0.6667, 0.8333, 0.1829], ["N", 0.5, 0.0, 0.1829], ["N", 0.6667, 0.3333, 0.1829], ["N", 0.8333, 0.6667, 0.1829], ["N", 0.8333, 0.1667, 0.1829], ["Ga", 0.0, 0.5, 0.2253], ["Ga", 0.1667, 0.8333, 0.2253], ["Ga", 0.0, 0.0, 0.2253], ["Ga", 0.1667, 0.3333, 0.2253], ["Ga", 0.3333, 0.6667, 0.2253], ["Ga", 0.3333, 0.1667, 0.2253], ["Ga", 0.5, 0.5, 0.2253], ["Ga", 0.6667, 0.8333, 0.2253], ["Ga", 0.5, 0.0, 0.2253], ["Ga", 0.6667, 0.3333, 0.2253], ["Ga", 0.8333, 0.6667, 0.2253], ["Ga", 0.8333, 0.1667, 0.2253], ["N", 0.1667, 0.6667, 0.2392], ["N", 0.3333, 1.0, 0.2392], ["N", 0.1667, 0.1667, 0.2392], ["N", 0.3333, 0.5, 0.2392], ["N", 0.5, 0.8333, 0.2392], ["N", 0.5, 0.3333, 0.2392], ["N", 0.6667, 0.6667, 0.2392], ["N", 0.8333, 1.0, 0.2392], ["N", 0.6667, 0.1667, 0.2392], ["N", 0.8333, 0.5, 0.2392], ["N", 0.0, 0.8333, 0.2392], ["N", 1.0, 0.3333, 0.2392], ["H", 0.3333, 1.0, 0.2613], ["H", 0.1667, 0.1667, 0.2613], ["H", 0.3333, 0.5, 0.2613], ["H", 0.5, 0.8333, 0.2613], ["H", 0.6667, 0.6667, 0.2613], ["H", 0.6667, 0.1667, 0.2613], ["H", 0.8333, 0.5, 0.2613], ["H", 0.0, 0.8333, 0.2613], ["H", 1.0, 0.3333, 0.2613], ["O", 0.151, 0.0291, 0.9125], ["O", 0.6987, 0.5512, 0.8213], ["Ti", 0.5513, 0.8947, 0.8287], ["Si", 0.0586, 0.5625, 0.7331], ["O", 0.4569, 0.4188, 0.8567], ["O", 0.0836, 0.9549, 0.745], ["Ti", 0.939, 0.773, 0.7238], ["O", 0.5607, 0.7355, 0.8334], ["Ti", 0.8287, 0.5002, 0.8279], ["Ti", 0.3285, 0.3723, 0.6696], ["Si", 0.3408, 0.3538, 0.9471], ["O", 0.8734, 0.1569, 0.9624], ["Ti", 0.0279, 0.8231, 0.836], ["O", 0.9515, 0.4123, 0.748], ["O", 0.6874, 0.5867, 0.9083], ["O", 0.8577, 0.8509, 0.9195], ["O", 0.4798, 0.2442, 0.8158], ["O", 0.1756, 0.1784, 0.8655], ["O", 0.3606, 0.2216, 0.9598], ["O", 0.8846, 0.3281, 0.9138], ["O", 0.8151, 0.3346, 0.816], ["Ti", 0.5226, 0.1924, 0.9422], ["O", 0.7351, 0.3489, 0.6471], ["O", 0.0309, 0.1501, 0.7765], ["Si", 0.751, 0.1935, 0.8995], ["Si", 0.8202, 0.2071, 0.8327], ["Ti", 0.4985, 0.9801, 0.7606], ["O", 0.8242, 0.6747, 0.9621], ["O", 0.4543, 0.9204, 0.8571], ["O", 0.0096, 0.9602, 0.8183], ["O", 0.0067, 0.6732, 0.7417], ["O", 0.2769, 0.073, 0.7056], ["O", 0.4826, 0.4988, 0.9579], ["Ti", 0.8087, 0.2593, 0.7312], ["Ti", 0.7103, 0.6985, 0.9393], ["Ti", 0.9161, 0.1191, 0.6742], ["O", 0.4745, 0.4946, 0.6457], ["O", 0.341, 0.7504, 0.6925], ["O", 0.9808, 0.6618, 0.8161], ["Ti", 0.5433, 0.5606, 0.8295], ["O", 0.2187, 0.6065, 0.7414], ["Si", 0.1615, 0.1748, 0.9003], ["O", 0.4864, 0.581, 0.7421], ["O", 0.2016, 0.3541, 0.9602], ["O", 0.7539, 0.6395, 0.7101], ["O", 0.999, 0.0309, 0.6499], ["O", 0.5796, 0.3944, 0.7585], ["O", 0.6181, 0.7648, 0.6446], ["Ti", 0.5878, 0.5035, 0.7296], ["O", 0.195, 0.8761, 0.8522], ["O", 0.5159, 0.4392, 0.6933], ["O", 0.7595, 0.3445, 0.7043], ["Ti", 0.1787, 0.6683, 0.6671], ["O", 0.0311, 0.1837, 0.9152], ["O", 0.0212, 0.479, 0.9623], ["O", 0.1487, 0.8354, 0.9594], ["O", 0.2964, 0.475, 0.6974], ["O", 0.5349, 0.8633, 0.7375], ["Ti", 0.493, 0.8084, 0.6643], ["O", 0.186, 0.3451, 0.6473], ["Ti", 0.4292, 0.3123, 0.786], ["O", 0.3855, 0.112, 0.8722], ["O", 0.5223, 0.965, 0.6476], ["O", 0.16, 0.5476, 0.9142], ["O", 0.1697, 0.8072, 0.6493], ["Ti", 0.8569, 0.6366, 0.8913], ["Ti", 0.0384, 0.8837, 0.9353], ["O", 0.0016, 0.9917, 0.9618], ["O", 0.9768, 0.2293, 0.8315], ["O", 0.467, 0.8949, 0.7951], ["O", 0.3137, 0.7184, 0.959], ["Ti", 0.9823, 0.0612, 0.7437], ["Ti", 0.8715, 0.3718, 0.6711], ["O", 0.8332, 0.8636, 0.7388], ["O", 0.8695, 0.2066, 0.646], ["O", 0.8435, 0.5016, 0.8671], ["O", 0.746, 0.9772, 0.6846], ["Ti", 0.2034, 0.7211, 0.9304], ["O", 0.7176, 0.0498, 0.8204], ["O", 0.06, 0.1184, 0.7023], ["O", 0.7715, 0.6364, 0.648], ["O", 0.6562, 0.3318, 0.9615], ["O", 0.7469, 0.0498, 0.9106], ["O", 0.0269, 0.5107, 0.6461], ["O", 0.2553, 0.2318, 0.8135], ["O", 0.8998, 0.7699, 0.8643], ["Ti", 0.0458, 0.3868, 0.9331], ["O", 0.2908, 0.1746, 0.6531], ["O", 0.3021, 0.8635, 0.9041], ["O", 0.3062, 0.1944, 0.757], ["O", 0.3336, 0.9672, 0.7512], ["O", 0.4914, 0.0437, 0.9616], ["Si", 0.3354, 0.945, 0.8725], ["O", 0.3074, 0.3127, 0.9132], ["Ti", 0.8575, 0.0283, 0.9363], ["Ti", 0.141, 0.0351, 0.679], ["Ti", 0.364, 0.2356, 0.8481], ["O", 0.6085, 0.1908, 0.909], ["O", 0.4445, 0.4796, 0.7978], ["Ti", 0.0686, 0.1448, 0.8165], ["O", 0.3295, 0.6733, 0.6436], ["O", 0.7659, 0.2033, 0.8652], ["O", 0.0219, 0.8491, 0.6907], ["O", 0.0127, 0.7124, 0.9151], ["O", 0.9266, 0.2641, 0.6969], ["O", 0.8233, 0.0787, 0.7359], ["O", 0.5663, 0.7281, 0.6957], ["Si", 0.2561, 0.0496, 0.7406], ["Ti", 0.3722, 0.6271, 0.7211], ["O", 0.6914, 0.8465, 0.9585], ["Ti", 0.697, 0.8924, 0.7208], ["Ti", 0.6361, 0.6193, 0.6707], ["O", 0.644, 0.1515, 0.7529], ["O", 0.0447, 0.5579, 0.6972]]}, "structure_after_r2scan": {"lattice_angstrom": [[9.567, 5.524, 0.0], [-9.567, 5.524, 0.0], [0.0, 0.0, 46.112]], "sites_fractional": [["Ga", 1.0, 0.4988, 0.6066], ["Ga", 0.1652, 0.8287, 0.6096], ["Ga", 0.9977, 0.0014, 0.61], ["Ga", 0.1643, 0.3325, 0.6077], ["Ga", 0.3307, 0.6634, 0.6041], ["Ga", 0.327, 0.1662, 0.6127], ["Ga", 0.497, 0.4988, 0.6058], ["Ga", 0.6607, 0.8243, 0.6071], ["Ga", 0.5005, 0.9956, 0.6096], ["Ga", 0.6721, 0.3332, 0.6101], ["Ga", 0.8268, 0.6621, 0.6094], ["Ga", 0.8324, 0.1674, 0.6077], ["N", 0.1645, 0.6667, 0.593], ["N", 0.3325, 0.0009, 0.5975], ["N", 0.1647, 0.1644, 0.5949], ["N", 0.3303, 0.4965, 0.5927], ["N", 0.4987, 0.8316, 0.593], ["N", 0.4992, 0.3281, 0.5969], ["N", 0.6648, 0.662, 0.5928], ["N", 0.829, 0.9962, 0.5956], ["N", 0.664, 0.1636, 0.595], ["N", 0.8337, 0.5013, 0.5944], ["N", 0.9973, 0.832, 0.597], ["N", 0.9992, 0.332, 0.5934], ["Ga", 0.1659, 0.667, 0.5514], ["Ga", 0.3335, 0.0008, 0.5536], ["Ga", 0.1669, 0.1663, 0.5527], ["Ga", 0.3327, 0.4991, 0.5511], ["Ga", 0.5005, 0.8341, 0.5514], ["Ga", 0.4997, 0.3312, 0.5533], ["Ga", 0.667, 0.6663, 0.5513], ["Ga", 0.8331, 0.9996, 0.5526], ["Ga", 0.6661, 0.1662, 0.5526], ["Ga", 0.8331, 0.5004, 0.5523], ["Ga", 0.9994, 0.833, 0.5533], ["Ga", 0.0004, 0.3333, 0.5517], ["N", 0.0, 0.5, 0.5383], ["N", 0.1667, 0.8333, 0.5383], ["N", 0.0, 0.0, 0.5383], ["N", 0.1667, 0.3333, 0.5383], ["N", 0.3333, 0.6667, 0.5383], ["N", 0.3333, 0.1667, 0.5383], ["N", 0.5, 0.5, 0.5383], ["N", 0.6667, 0.8333, 0.5383], ["N", 0.5, 0.0, 0.5383], ["N", 0.6667, 0.3333, 0.5383], ["N", 0.8333, 0.6667, 0.5383], ["N", 0.8333, 0.1667, 0.5383], ["Ga", 0.0, 0.5, 0.4958], ["Ga", 0.1667, 0.8333, 0.4958], ["Ga", 0.0, 0.0, 0.4958], ["Ga", 0.1667, 0.3333, 0.4958], ["Ga", 0.3333, 0.6667, 0.4958], ["Ga", 0.3333, 0.1667, 0.4958], ["Ga", 0.5, 0.5, 0.4958], ["Ga", 0.6667, 0.8333, 0.4958], ["Ga", 0.5, 0.0, 0.4958], ["Ga", 0.6667, 0.3333, 0.4958], ["Ga", 0.8333, 0.6667, 0.4958], ["Ga", 0.8333, 0.1667, 0.4958], ["N", 0.1667, 0.6667, 0.4819], ["N", 0.3333, 1.0, 0.4819], ["N", 0.1667, 0.1667, 0.4819], ["N", 0.3333, 0.5, 0.4819], ["N", 0.5, 0.8333, 0.4819], ["N", 0.5, 0.3333, 0.4819], ["N", 0.6667, 0.6667, 0.4819], ["N", 0.8333, 1.0, 0.4819], ["N", 0.6667, 0.1667, 0.4819], ["N", 0.8333, 0.5, 0.4819], ["N", 0.0, 0.8333, 0.4819], ["N", 1.0, 0.3333, 0.4819], ["Ga", 0.1667, 0.6667, 0.4395], ["Ga", 0.3333, 1.0, 0.4395], ["Ga", 0.1667, 0.1667, 0.4395], ["Ga", 0.3333, 0.5, 0.4395], ["Ga", 0.5, 0.8333, 0.4395], ["Ga", 0.5, 0.3333, 0.4395], ["Ga", 0.6667, 0.6667, 0.4395], ["Ga", 0.8333, 1.0, 0.4395], ["Ga", 0.6667, 0.1667, 0.4395], ["Ga", 0.8333, 0.5, 0.4395], ["Ga", 0.0, 0.8333, 0.4395], ["Ga", 1.0, 0.3333, 0.4395], ["N", 0.0, 0.5, 0.4256], ["N", 0.1667, 0.8333, 0.4256], ["N", 0.0, 0.0, 0.4256], ["N", 0.1667, 0.3333, 0.4256], ["N", 0.3333, 0.6667, 0.4256], ["N", 0.3333, 0.1667, 0.4256], ["N", 0.5, 0.5, 0.4256], ["N", 0.6667, 0.8333, 0.4256], ["N", 0.5, 0.0, 0.4256], ["N", 0.6667, 0.3333, 0.4256], ["N", 0.8333, 0.6667, 0.4256], ["N", 0.8333, 0.1667, 0.4256], ["Ga", 0.0, 0.5, 0.3832], ["Ga", 0.1667, 0.8333, 0.3832], ["Ga", 0.0, 0.0, 0.3832], ["Ga", 0.1667, 0.3333, 0.3832], ["Ga", 0.3333, 0.6667, 0.3832], ["Ga", 0.3333, 0.1667, 0.3832], ["Ga", 0.5, 0.5, 0.3832], ["Ga", 0.6667, 0.8333, 0.3832], ["Ga", 0.5, 0.0, 0.3832], ["Ga", 0.6667, 0.3333, 0.3832], ["Ga", 0.8333, 0.6667, 0.3832], ["Ga", 0.8333, 0.1667, 0.3832], ["N", 0.1667, 0.6667, 0.3693], ["N", 0.3333, 1.0, 0.3693], ["N", 0.1667, 0.1667, 0.3693], ["N", 0.3333, 0.5, 0.3693], ["N", 0.5, 0.8333, 0.3693], ["N", 0.5, 0.3333, 0.3693], ["N", 0.6667, 0.6667, 0.3693], ["N", 0.8333, 1.0, 0.3693], ["N", 0.6667, 0.1667, 0.3693], ["N", 0.8333, 0.5, 0.3693], ["N", 0.0, 0.8333, 0.3693], ["N", 1.0, 0.3333, 0.3693], ["H", 0.3333, 1.0, 0.3472], ["H", 0.1667, 0.1667, 0.3472], ["H", 0.3333, 0.5, 0.3472], ["H", 0.5, 0.8333, 0.3472], ["H", 0.6667, 0.6667, 0.3472], ["H", 0.6667, 0.1667, 0.3472], ["H", 0.8333, 0.5, 0.3472], ["H", 0.0, 0.8333, 0.3472], ["H", 1.0, 0.3333, 0.3472], ["Ga", 0.0036, 0.5009, 0.0005], ["Ga", 0.1672, 0.834, 0.0], ["Ga", 0.0021, 0.0003, 0.0012], ["Ga", 0.1686, 0.3369, 0.0005], ["Ga", 0.3325, 0.673, 0.9977], ["Ga", 0.3362, 0.1708, 0.0009], ["Ga", 0.4993, 0.5011, 0.9991], ["Ga", 0.6706, 0.837, 0.9987], ["Ga", 0.5022, 0.0042, 1.0], ["Ga", 0.6696, 0.3354, 0.0008], ["Ga", 0.8361, 0.6692, 0.0015], ["Ga", 0.8402, 0.1676, 0.0004], ["N", 0.1676, 0.6692, 0.0143], ["N", 0.3334, 0.0026, 0.0138], ["N", 0.1692, 0.17, 0.0139], ["N", 0.3353, 0.5068, 0.013], ["N", 0.5029, 0.8367, 0.0124], ["N", 0.5026, 0.3375, 0.0144], ["N", 0.6653, 0.6669, 0.0131], ["N", 0.8349, 0.999, 0.0146], ["N", 0.6727, 0.1688, 0.0137], ["N", 0.8367, 0.5019, 0.0137], ["N", 0.0022, 0.8343, 0.0149], ["N", 0.0036, 0.3349, 0.0147], ["Ga", 0.1671, 0.6671, 0.0561], ["Ga", 0.333, 0.0001, 0.0561], ["Ga", 0.167, 0.1672, 0.0563], ["Ga", 0.3338, 0.5017, 0.0556], ["Ga", 0.5003, 0.8334, 0.0554], ["Ga", 0.5004, 0.3343, 0.0564], ["Ga", 0.6659, 0.6667, 0.0558], ["Ga", 0.8331, 0.9995, 0.0564], ["Ga", 0.6677, 0.1667, 0.0561], ["Ga", 0.8341, 0.5002, 0.0562], ["Ga", 0.0007, 0.8335, 0.0566], ["Ga", 0.0005, 0.3334, 0.0565], ["N", 0.0, 0.5, 0.0702], ["N", 0.1667, 0.8333, 0.0702], ["N", 0.0, 0.0, 0.0702], ["N", 0.1667, 0.3333, 0.0702], ["N", 0.3333, 0.6667, 0.0702], ["N", 0.3333, 0.1667, 0.0702], ["N", 0.5, 0.5, 0.0702], ["N", 0.6667, 0.8333, 0.0702], ["N", 0.5, 0.0, 0.0702], ["N", 0.6667, 0.3333, 0.0702], ["N", 0.8333, 0.6667, 0.0702], ["N", 0.8333, 0.1667, 0.0702], ["Ga", 0.0, 0.5, 0.1126], ["Ga", 0.1667, 0.8333, 0.1126], ["Ga", 0.0, 0.0, 0.1126], ["Ga", 0.1667, 0.3333, 0.1126], ["Ga", 0.3333, 0.6667, 0.1126], ["Ga", 0.3333, 0.1667, 0.1126], ["Ga", 0.5, 0.5, 0.1126], ["Ga", 0.6667, 0.8333, 0.1126], ["Ga", 0.5, 0.0, 0.1126], ["Ga", 0.6667, 0.3333, 0.1126], ["Ga", 0.8333, 0.6667, 0.1126], ["Ga", 0.8333, 0.1667, 0.1126], ["N", 0.1667, 0.6667, 0.1265], ["N", 0.3333, 1.0, 0.1265], ["N", 0.1667, 0.1667, 0.1265], ["N", 0.3333, 0.5, 0.1265], ["N", 0.5, 0.8333, 0.1265], ["N", 0.5, 0.3333, 0.1265], ["N", 0.6667, 0.6667, 0.1265], ["N", 0.8333, 1.0, 0.1265], ["N", 0.6667, 0.1667, 0.1265], ["N", 0.8333, 0.5, 0.1265], ["N", 0.0, 0.8333, 0.1265], ["N", 1.0, 0.3333, 0.1265], ["Ga", 0.1667, 0.6667, 0.169], ["Ga", 0.3333, 1.0, 0.169], ["Ga", 0.1667, 0.1667, 0.169], ["Ga", 0.3333, 0.5, 0.169], ["Ga", 0.5, 0.8333, 0.169], ["Ga", 0.5, 0.3333, 0.169], ["Ga", 0.6667, 0.6667, 0.169], ["Ga", 0.8333, 1.0, 0.169], ["Ga", 0.6667, 0.1667, 0.169], ["Ga", 0.8333, 0.5, 0.169], ["Ga", 0.0, 0.8333, 0.169], ["Ga", 1.0, 0.3333, 0.169], ["N", 0.0, 0.5, 0.1829], ["N", 0.1667, 0.8333, 0.1829], ["N", 0.0, 0.0, 0.1829], ["N", 0.1667, 0.3333, 0.1829], ["N", 0.3333, 0.6667, 0.1829], ["N", 0.3333, 0.1667, 0.1829], ["N", 0.5, 0.5, 0.1829], ["N", 0.6667, 0.8333, 0.1829], ["N", 0.5, 0.0, 0.1829], ["N", 0.6667, 0.3333, 0.1829], ["N", 0.8333, 0.6667, 0.1829], ["N", 0.8333, 0.1667, 0.1829], ["Ga", 0.0, 0.5, 0.2253], ["Ga", 0.1667, 0.8333, 0.2253], ["Ga", 0.0, 0.0, 0.2253], ["Ga", 0.1667, 0.3333, 0.2253], ["Ga", 0.3333, 0.6667, 0.2253], ["Ga", 0.3333, 0.1667, 0.2253], ["Ga", 0.5, 0.5, 0.2253], ["Ga", 0.6667, 0.8333, 0.2253], ["Ga", 0.5, 0.0, 0.2253], ["Ga", 0.6667, 0.3333, 0.2253], ["Ga", 0.8333, 0.6667, 0.2253], ["Ga", 0.8333, 0.1667, 0.2253], ["N", 0.1667, 0.6667, 0.2392], ["N", 0.3333, 1.0, 0.2392], ["N", 0.1667, 0.1667, 0.2392], ["N", 0.3333, 0.5, 0.2392], ["N", 0.5, 0.8333, 0.2392], ["N", 0.5, 0.3333, 0.2392], ["N", 0.6667, 0.6667, 0.2392], ["N", 0.8333, 1.0, 0.2392], ["N", 0.6667, 0.1667, 0.2392], ["N", 0.8333, 0.5, 0.2392], ["N", 0.0, 0.8333, 0.2392], ["N", 1.0, 0.3333, 0.2392], ["H", 0.3333, 1.0, 0.2613], ["H", 0.1667, 0.1667, 0.2613], ["H", 0.3333, 0.5, 0.2613], ["H", 0.5, 0.8333, 0.2613], ["H", 0.6667, 0.6667, 0.2613], ["H", 0.6667, 0.1667, 0.2613], ["H", 0.8333, 0.5, 0.2613], ["H", 0.0, 0.8333, 0.2613], ["H", 1.0, 0.3333, 0.2613], ["O", 0.1564, 0.016, 0.9127], ["O", 0.7023, 0.5272, 0.8213], ["Ti", 0.555, 0.8737, 0.8293], ["Si", 0.0536, 0.5543, 0.7334], ["O", 0.4626, 0.3952, 0.8568], ["O", 0.0815, 0.9436, 0.7454], ["Ti", 0.9348, 0.7664, 0.7245], ["O", 0.5667, 0.7153, 0.834], ["Ti", 0.8337, 0.4775, 0.8286], ["Ti", 0.328, 0.3664, 0.6696], ["Si", 0.3368, 0.3439, 0.947], ["O", 0.8893, 0.163, 0.9623], ["Ti", 0.0368, 0.7963, 0.8364], ["O", 0.948, 0.4037, 0.7485], ["O", 0.6974, 0.5813, 0.9083], ["O", 0.8641, 0.8528, 0.9186], ["O", 0.4742, 0.2187, 0.8133], ["O", 0.1768, 0.1586, 0.865], ["O", 0.3569, 0.2132, 0.9602], ["O", 0.8839, 0.3169, 0.9142], ["O", 0.8199, 0.3114, 0.8167], ["Ti", 0.5203, 0.1862, 0.9422], ["O", 0.7342, 0.3458, 0.6474], ["O", 0.0185, 0.1212, 0.7809], ["Si", 0.7484, 0.1816, 0.9005], ["Si", 0.8225, 0.1852, 0.8344], ["Ti", 0.4994, 0.9735, 0.7625], ["O", 0.8345, 0.6806, 0.9615], ["O", 0.4632, 0.8993, 0.8589], ["O", 0.0318, 0.943, 0.8199], ["O", 0.9989, 0.6627, 0.7422], ["O", 0.2756, 0.0588, 0.7057], ["O", 0.4773, 0.4885, 0.9577], ["Ti", 0.8068, 0.2488, 0.7319], ["Ti", 0.7214, 0.7033, 0.9378], ["Ti", 0.9202, 0.1145, 0.6753], ["O", 0.4741, 0.4923, 0.6458], ["O", 0.3334, 0.7434, 0.693], ["O", 0.9859, 0.6359, 0.816], ["Ti", 0.5493, 0.5403, 0.83], ["O", 0.2138, 0.5991, 0.7417], ["Si", 0.1626, 0.1584, 0.9], ["O", 0.4807, 0.5733, 0.7425], ["O", 0.197, 0.3449, 0.9597], ["O", 0.7473, 0.6386, 0.7099], ["O", 0.0004, 0.0256, 0.6501], ["O", 0.5731, 0.3814, 0.7571], ["O", 0.6151, 0.7638, 0.6452], ["Ti", 0.5828, 0.4977, 0.7297], ["O", 0.1996, 0.839, 0.8533], ["O", 0.5135, 0.4361, 0.6932], ["O", 0.7553, 0.3289, 0.7044], ["Ti", 0.1724, 0.662, 0.6675], ["O", 0.0293, 0.165, 0.9139], ["O", 0.0261, 0.4857, 0.9617], ["O", 0.1509, 0.8265, 0.96], ["O", 0.2925, 0.4677, 0.6976], ["O", 0.5358, 0.861, 0.7381], ["Ti", 0.485, 0.8023, 0.6649], ["O", 0.1869, 0.3435, 0.6472], ["Ti", 0.425, 0.2976, 0.7852], ["O", 0.3845, 0.0863, 0.8705], ["O", 0.5172, 0.9603, 0.6483], ["O", 0.1609, 0.533, 0.9143], ["O", 0.1667, 0.8036, 0.6497], ["Ti", 0.8613, 0.615, 0.8912], ["Ti", 0.0408, 0.872, 0.9359], ["O", 0.0064, 0.9856, 0.9617], ["O", 0.9788, 0.2069, 0.8355], ["O", 0.4692, 0.881, 0.7962], ["O", 0.3168, 0.706, 0.9592], ["Ti", 0.9821, 0.052, 0.7466], ["Ti", 0.8687, 0.3611, 0.6712], ["O", 0.8315, 0.856, 0.7413], ["O", 0.8663, 0.1994, 0.647], ["O", 0.8443, 0.4756, 0.8678], ["O", 0.7541, 0.9691, 0.6859], ["Ti", 0.2024, 0.7042, 0.9315], ["O", 0.7229, 0.0279, 0.8217], ["O", 0.0634, 0.1113, 0.7025], ["O", 0.7705, 0.6368, 0.6482], ["O", 0.6533, 0.3268, 0.9614], ["O", 0.7427, 0.0396, 0.9128], ["O", 0.0245, 0.5048, 0.6463], ["O", 0.2577, 0.2235, 0.8139], ["O", 0.9069, 0.749, 0.8643], ["Ti", 0.0438, 0.3787, 0.9343], ["O", 0.2924, 0.173, 0.6536], ["O", 0.3058, 0.8475, 0.9054], ["O", 0.2948, 0.1864, 0.7561], ["O", 0.3355, 0.9659, 0.7534], ["O", 0.4917, 0.0389, 0.9616], ["Si", 0.3399, 0.921, 0.8732], ["O", 0.3043, 0.2993, 0.9131], ["Ti", 0.8653, 0.026, 0.9364], ["Ti", 0.1401, 0.0268, 0.6793], ["Ti", 0.3685, 0.2144, 0.8468], ["O", 0.608, 0.1845, 0.9092], ["O", 0.4504, 0.4672, 0.798], ["Ti", 0.0746, 0.1242, 0.8212], ["O", 0.3243, 0.6671, 0.6441], ["O", 0.7614, 0.183, 0.8661], ["O", 0.0169, 0.8409, 0.6913], ["O", 0.0134, 0.699, 0.9159], ["O", 0.9301, 0.2586, 0.6977], ["O", 0.8258, 0.0716, 0.7369], ["O", 0.5588, 0.7241, 0.6962], ["Si", 0.2536, 0.0404, 0.7408], ["Ti", 0.3663, 0.6185, 0.721], ["O", 0.698, 0.8441, 0.9586], ["Ti", 0.697, 0.885, 0.722], ["Ti", 0.635, 0.619, 0.671], ["O", 0.6464, 0.1438, 0.7549], ["O", 0.0397, 0.5493, 0.6976]]}, "definitions": "The barrier for holes is the channel's valence edge less the insulator's, and that for electrons is the insulator's conduction edge less the channel's. By our own rule, the glass's valence edge passes over one filled level for every 20 anions, which in oxides usually puts it 0.2 to 0.7 eV under the highest, and with nitrogen can put it further. Its conduction edge passes over up to as many empty levels that are spread over fewer than ten atoms.", "notes_on_the_results": {"known_limit": "Against 12 measured cases on GaN and SiC, ten of this method's conduction edges were within about 0.8 eV, as often high as low. MgO's was about 3 eV too low, and that of an oxide of Al and Ti 1.5 eV too high. So a change in the barrier for electrons between insulators was no better than predicting none. "}, "run_times": ["r²SCAN and HSE06 on the channel's crystal (4 atoms): 11 s on 16 vCPUs (Intel Xeon).", "melt, quench and vibrations of the glass with PET-MAD, 6 runs (105 atoms): 2,420 to 3,205 s each on 4 vCPUs (AMD EPYC).", "r²SCAN relaxation of the glass in the DFT code, 6 runs (105 atoms): 201 to 1,240 s each on 16 vCPUs (AMD EPYC, Intel Xeon).", "levels of the glass in the DFT code, once with HSE06 and twice with dielectric-dependent PBE0, 6 runs (105 atoms): 332 to 901 s each on 16 vCPUs (AMD EPYC, Intel Xeon).", "melt and quench of the insulator on the channel with PET-MAD, 10 runs (282 atoms): 708 to 1,618 s each on 16 vCPUs (AMD EPYC, Intel Xeon).", "r²SCAN relaxation of the stack in the DFT code, 10 runs (372 atoms): 332 to 1,210 s each on 16 vCPUs (AMD EPYC, Intel Xeon)."]}